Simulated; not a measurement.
{"formula": "SrY3Mg4", "space_group": "P4/mmm", "property": "electric field gradients and quadrupole couplings", "method": {"name": "r²SCAN", "program": "dft", "known_error": "In our tests on 74 crystals, none a known magnet or with a U, 83 quadrupole couplings lay typically 10% from the measured ones, but small ones can be far off, and in four salts with nearly degenerate d orbitals Fe's Mössbauer splittings were mostly 1.6 to 3 times too large."}, "notes": ["The gradients are for atoms at rest. Vzz is the tensor's principal value of largest size. A coupling is the size of eQVzz/h, for the isotope's tabulated quadrupole moment Q (Stone, IAEA, INDC(NDS)-0833, 2021). A site's number counts its element's sites in the structure's order.", "The gradients are those of the magnetic state, whose order, uneven filling of the orbitals or slight distortion can give a site a gradient or an asymmetry that the structure's symmetry forbids. Where it makes a site's atoms differ, the largest is given. An NQR line leaves out the hyperfine field of that order, which would split it."], "caution": "Some of these results are doubtful; see the notes after them.", "values": {"sites": {"Sr": {"Vzz_1e21_V_per_m2": -0.06, "asymmetry": 0.0, "isotope": "87Sr", "quadrupole_coupling_size_MHz": 0.406, "highest_NQR_line_MHz": 0.068}, "Y1": {"Vzz_1e21_V_per_m2": 4.6, "asymmetry": 0.0}, "Y2": {"Vzz_1e21_V_per_m2": -3.71, "asymmetry": 0.0}, "Y3": {"Vzz_1e21_V_per_m2": 0.74, "asymmetry": 0.0}, "Mg": {"Vzz_1e21_V_per_m2": 0.38, "asymmetry": 0.68, "Vzz_axis": "at right angles to c", "isotope": "25Mg", "quadrupole_coupling_size_MHz": 1.82, "highest_NQR_line_MHz": 0.509}}}, "structure": {"cell": {"a": 5.509, "c": 7.81}, "sites": [["Sr", "1a", 0, 0, 0], ["Y", "1b", 0, 0, 0.5], ["Y", "1c", 0.5, 0.5, 0], ["Y", "1d", 0.5, 0.5, 0.5], ["Mg", "4i", 0, 0.5, 0.2649]], "relaxed_in": "r²SCAN", "starting_structure": "a calculated one from the Alexandria database"}, "ground_state": {"method": "r²SCAN", "program": "dft", "energy_above_hull_meV_per_atom": 48, "magnetic_order": "ferromagnetic", "kind_of_order_is_decided_in_this_method": false}, "notes_on_the_results": {"notes": ["At Sr, Y1, Y2 and Y3, a coarser mesh of k-points may change the gradient by up to a quarter, or by 0.04 × 10²¹ V/m² where it is small.", "The remaining notes are on the crystal's structure and ground state.", "The magnetic order is undecided, since a rougher run with opposed spins, which are slight within the atomic spheres, ended near or below parallel spins and wasn't followed up. DFT often gives a metal weak moments that the real one lacks, so this one's may not be real."]}, "run_times": {"this_property": ["r²SCAN single point with electric field gradients, 2 runs (8 atoms, spin-polarised): 30 s (768 k-points) and 60 s (1,694 k-points) on 16 vCPUs (AMD EPYC)."]}}